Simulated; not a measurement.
{"formula": "LiGaSe2", "space_group": "Pna2_1", "property": "spontaneous polarisation and its reversal", "method": {"name": "r²SCAN, by the Berry phase along a path from a relaxed non-polar structure, at 0 K", "program": "The DFT code, with our own scripts for that structure, the path, the branch and the barrier", "known_error": "In our tests on 22 ferroelectric phases, the polarisation at 0 K was typically 28% from the one measured at finite temperature and usually too high, by half or more in all five with barriers under 5 meV per atom. At worst it was 6.6 times the measured one in SrBi₂Ta₂O₉ and 3.5 times in Sn₂P₂S₆, or 1.9 and 2.3 times other published values, which we took up only after seeing those misses. No measurement tests the barrier or the field."}, "notes": ["The polarisation is the change from the reference, a non-polar structure halfway to the reversed crystal, on the one branch that the Berry phase follows over 7 points of a path from there to the crystal, which are interpolated and not relaxed. It is the charge that this route carries, and one that moves other atoms, or turns whole molecules, can give another size or the opposite sign.", "The reference was relaxed with its symmetry held, and is given with its own axes, origin and order of sites.", "The shifts of the crystal's sites run from the reference to the crystal, and are measured from the mean of the Se atoms.", "The reference is the top of the path. Another route could be easier.", "The ideal field comes from the path's steepest slope of the energy against the polarisation, with the whole crystal turning over at once. Real crystals switch at far lower fields, by moving the walls between domains, if they don't break down first.", "Of six far references that were found, DFT was given only the two that a learned potential, PET-OMat, chose after relaxing each itself. No value here is the potential's.", "References were sought only in the crystal's primitive cell. An antipolar order that needs a larger cell wasn't tried, and could lie far lower, even below the crystal.", "Beside a near reference, a far one is taken for the top of the polar well only where a firm path with a low barrier leads to it.", "The remaining notes are on the crystal's structure and ground state.", "The gap in r²SCAN is typically 20 to 30% too narrow, by our tests."], "caution": "Some of these results are doubtful; see the notes after them.", "values": {"spontaneous_polarisation_μC_per_cm2": 55.3, "switching_barrier_upper_bound_meV_per_atom": 151, "polar_well_depth_upper_bound_meV_per_atom": 151, "ideal_switching_field_upper_bound_MV_per_cm": 39.4, "its_components_along_the_axes_μC_per_cm2": {"c": 55.4}, "quanta_between_branches_μC_per_cm2": {"c": 28.1}, "shifts_along_the_polarisation_Å": {"Li": 0.8, "Ga": 0.82, "Se1": -0.06, "Se2": 0.06}, "reference_band_gap_eV": 1.46, "reference_energy_above_the_crystal_meV_per_atom": 151, "reference_structure": {"space_group": "Pnma", "cell": {"a": 6.844, "b": 5.62, "c": 9.346}, "sites": [["Li", "4c", 0.0899, 0.25, 0.1221], ["Ga", "4c", 0.0773, 0.25, 0.6292], ["Se", "4c", 0.4309, 0.25, 0.6374], ["Se", "4c", 0.4585, 0.25, 0.1086]]}}, "structure": {"cell": {"a": 6.878, "b": 8.278, "c": 6.591}, "sites": [["Li", "4a", 0.0875, 0.1218, 0], ["Ga", "4a", 0.0729, 0.626, 0.0032], ["Se", "4a", 0.0662, 0.6184, 0.3704], ["Se", "4a", 0.0937, 0.1346, 0.3871]], "relaxed_in": "r²SCAN", "starting_structure": "a measured one from the Crystallography Open Database"}, "ground_state": {"method": "r²SCAN", "program": "dft", "energy_above_hull_meV_per_atom": 0, "magnetic_order": "none"}, "notes_on_the_results": {"notes": ["The path has a gap at every point that was calculated.", "The search went on to far references, which take a large shear, or a shift of over 1.2 Å for some atom or 0.56 Å as a root mean square. Their paths' values are printed only for comparison, since a real crystal may well not switch by so long a route.", "A far one, in space group I4_1/amd, lies 220 meV per atom above the crystal. Its unrelaxed path's barrier is 220 meV per atom, and it carries 55.3 μC/cm².", "A far one, in space group Ibam, lies 95.7 meV per atom above the crystal. Its unrelaxed path's barrier is 565 meV per atom, and it carries 57.2 μC/cm²."]}, "run_times": {"this_property": ["r²SCAN relaxation, 7 runs (16 atoms): from 12 s (144 k-points, 2 steps) to 48 s (36 k-points, 13 steps) on 16 vCPUs (Intel Xeon), summing to 2.3 min.", "r²SCAN relaxation (16 atoms, 24 k-points, 5 steps): 45 s on 4 vCPUs (Intel Xeon).", "r²SCAN single point, 3 runs: from 9 s (8 atoms, 200 k-points) to 29 s (16 atoms, 120 k-points) on 4 vCPUs (Intel Xeon), summing to 48 s.", "r²SCAN single point with band energies (16 atoms, 36 k-points, bands at 55 k-points): 10 s on 16 vCPUs (Intel Xeon).", "r²SCAN single point with band energies, 7 runs: from 10 s (8 atoms, 48 k-points, bands at 9 k-points) to 21 s (8 atoms, 128 k-points, bands at 49 k-points) on 4 vCPUs (Intel Xeon), summing to 1.9 min.", "r²SCAN single point with Berry-phase polarisation, 28 runs (16 atoms): from 20 s (100 k-points) to 96 s (120 k-points) on 4 vCPUs (Intel Xeon), summing to 19 min.", "The learned potential PET-OMat, screening of polarisation-switching paths (16 atoms, 6 paths): 32 s on 4 vCPUs (AMD EPYC).", "Together these used 2.2 vCPU-hours."]}}